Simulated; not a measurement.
{"formula": "Cs2NiP2S6", "space_group": "P2_1/c", "property": "a calculation that gave no result", "of": {"calculation": "magnetocrystalline anisotropy", "settings": {"functional": "r2SCAN", "self-consistent": false}}, "method": {"name": "magnetocrystalline anisotropy, for the crystal as relaxed in r²SCAN+rVV10", "program": "dft"}, "notes": ["The remaining notes are on the crystal's structure and ground state.", "Without a U, the gap in r²SCAN+rVV10 of a compound with moments on an open d shell can be several times too narrow.", "r²SCAN+rVV10 can choose the wrong magnetic order, or give one to a crystal that really has none."], "structure": {"cell": {"a": 5.913, "b": 12.642, "c": 9.361, "beta": 125.67}, "sites": [["Cs", "4e", 0.2935, 0.1722, 0.5298], ["Ni", "2a", 0, 0, 0], ["P", "4e", 0.3306, 0.539, 0.3783], ["S", "4e", 0.0196, 0.0689, 0.7619], ["S", "4e", 0.2068, 0.658, 0.4628], ["S", "4e", 0.4827, 0.0757, 0.2386]], "relaxed_in": "r²SCAN+rVV10", "starting_structure": "a measured one from the Crystallography Open Database"}, "ground_state": {"method": "r²SCAN+rVV10", "program": "dft", "energy_above_hull_meV_per_atom": 0, "magnetic_order": "antiferromagnetic"}, "notes_on_the_results": {"notes": ["The anisotropy is not settled, since the spins' response to spin–orbit coupling comes out unstable. An unstable response may be the method's fault, or the calculated collinear order may be no minimum."]}, "run_times": {"this_calculation": ["r²SCAN single point with force-theorem magnetic anisotropy, stopped by an error, 3 runs (44 atoms, 8 k-points, spin-polarised): 4.2 to 4.7 min each on 16 vCPUs (AMD EPYC), summing to 13 min."]}}